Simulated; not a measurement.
{"formula": "Ti7TaN8", "space_group": "Fm-3m", "property": "plasma frequency and Fermi velocity", "method": {"name": "r²SCAN", "program": "The DFT code and BoltzTraP2 26.3.1", "known_error": "In our tests on 28 metals, its plasma frequencies missed the measured ones by 13% in the median and were mostly too high, most of all in the magnets Fe and FeSn, at 1.7 and 2.6 times the measured."}, "notes": ["BoltzTraP2 interpolated the bands from 2024 irreducible k-points. The sums over the Fermi surface are at 300 K, without spin–orbit coupling. The plasma frequency is Drude's, unscreened. All electrons are taken to have one mean free path λ, which isn't calculated. Correlations that make electrons heavier are left out."], "values": {"plasma_frequency_eV": 7.56, "rms_fermi_velocity_1e5_m_per_s": 7.14, "resistivity_times_mean_free_path_1e-16_ohm_m2": 6.37}, "structure": {"cell": {"a": 8.513}, "sites": [["Ti", "4a", 0, 0, 0], ["Ti", "24d", 0, 0.25, 0.25], ["Ta", "4b", 0.5, 0.5, 0.5], ["N", "8c", 0.25, 0.25, 0.25], ["N", "24e", 0.2483, 0, 0]], "relaxed_in": "r²SCAN", "starting_structure": "an ordered model of a disordered alloy, made by putting other elements into a structure from the Materials Project or the Crystallography Open Database and relaxing it with the learned potential PET-OMat"}, "ground_state": {"method": "r²SCAN", "program": "dft", "energy_above_hull_meV_per_atom": 30, "magnetic_order": "none"}, "run_times": {"this_property": ["r²SCAN single point with band energies, 2 runs (16 atoms, 7×7×7 k-mesh): 11 s (bands at 29 k-points) and 12 s (bands at 56 k-points) on 4 vCPUs (AMD EPYC).", "r²SCAN single point with band energies, 10 runs (16 atoms, 7×7×7 k-mesh): from 9 s (bands at 120 k-points) to 29 s (bands at 1,012 k-points) on 16 vCPUs (AMD EPYC), summing to 2.9 min.", "BoltzTraP2, band interpolation and Boltzmann transport, 6 runs (16 atoms): from 10 s (8 bands, 29 irreducible k-points) to 65 s (9 bands, 2,024 irreducible k-points) on 4 vCPUs (Intel Xeon), summing to 2.1 min.", "Together these used 56 vCPU-minutes."]}}